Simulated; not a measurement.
{"title": "Mg dissolved in PtAl₂", "series": ["Guests in PtAl₂, on the Al site", "Guests in PtAl₂, on the Pt site", "Mg in intermetallic compounds, on a host atom's site"], "method": "Plane-wave PAW DFT in our DFT code, in a neutral periodic cell of the ideal crystal, of fixed size, at 0 K, with no zero-point energy or spin–orbit coupling. The learned potential PET-OMat-S 1.0 proposed starting structures, and gives none of the values. r²SCAN relaxed them with quicker settings: a 2×2×2 k-mesh, a smearing of 0.2 eV, coarser grids, larger cores for a host's late metals, and plane waves that fade out around 390 eV. r²SCAN's energies are single points at those structures, on a 6×6×6 mesh (interpolated from a coarser one) with that cutoff at 570 eV and a search for lower electronic and magnetic states, and are extrapolated from a smearing of 0.1 eV to none. PBEsol, RPBE and optB86b-vdW gave single points on the coarse mesh, with spin only where r²SCAN has moments and with those structures stretched to each one's own lattice, and take r²SCAN's correction for the mesh.", "definitions": "A solution energy is that of putting one guest atom in the crystal, and is positive where that costs energy. The guest comes from hexagonal close-packed Mg. A removed host atom goes to a reservoir at either of two limits. Each is where the host meets that pure element (face-centred cubic Pt; face-centred cubic Al) or, if that comes first, where the other element's vacancies cost nothing. Each method has its own limits, which are named as in r²SCAN. These are outer bounds, which ignore antisites, the host's other compounds and any that the guest would form. A relaxation volume is by how much the defect would swell a free crystal, from the cell's pressure. The strain energy is roughly what that swelling would take off the solution energy, and hasn't been taken off. A route's highest saddle includes the making of any vacancy, and so is its activation energy in equilibrium, along its easiest direction. Routes and sites that aren't listed aren't compared, and may be lower.", "known_errors": "These solution energies haven't been checked against measurements. In compounds, activation energies were on average 51% off the measured ones, and 9 of 10 were too high. That misses our mark for the values. In tests, a final mesh 1.6 times as dense moved 9 solution energies by 0.03 eV on average (0.9% of their size, and 0.06 eV at most). Cells of twice the size moved 15 solution energies by 0.05 eV on average (1.4% of their size, and 0.19 eV at most). VASP in our DFT code's place moved 9 solution energies by 0.01 eV on average (0.3% of their size, and 0.03 eV at most).", "host": {"name": "PtAl₂", "structure": "fluorite", "space_group": "Fm-3m (225)", "r²SCAN lattice constants, Å": [5.906, 5.906, 5.906], "r²SCAN bulk modulus, GPa": 141, "supercell": "96 sites, at least 11.81 Å from their images", "formation energy, eV per atom": {"r²SCAN": -0.97, "PBEsol": -0.87, "RPBE": -0.88, "optB86b-vdW": -0.88}, "r²SCAN mean Bader charges, e": {"Pt": -4.03, "Al": 2.02}, "r²SCAN chemical potentials, in eV from the pure elements'": {"Pt-rich": {"Pt": 0.0, "Al": -1.45}, "Al-rich": {"Pt": -2.9, "Al": 0.0}}}, "sites": {"on the Pt site": {"solution energy, eV": {"against pure Pt": {"r²SCAN": 4.19, "PBEsol": 3.89, "RPBE": 3.84, "optB86b-vdW": 3.87}, "Pt-rich": {"r²SCAN": 4.19, "PBEsol": 3.89, "RPBE": 3.84, "optB86b-vdW": 3.87}, "Al-rich": {"r²SCAN": 1.29, "PBEsol": 1.3, "RPBE": 1.2, "optB86b-vdW": 1.21}}, "agreement": "r²SCAN, PBEsol, RPBE and optB86b-vdW put its value against pure Pt from 3.84 to 4.19 eV, a spread of 8% of r²SCAN's value.", "in r²SCAN": {"guest's nearest atoms' distances, Å": {"Al": [2.77, 2.77, 2.77, 2.77, 2.77, 2.77, 2.77, 2.77]}, "guest's Bader charge, e": 1.29, "guest's Bader volume, Å³": 7.6, "guest's moment, μB": 0.0, "relaxation volume, Å³": 12.2, "those distances in the perfect crystal, Å": {"Al": [2.56, 2.56, 2.56, 2.56, 2.56, 2.56, 2.56, 2.56]}, "guest's distance from the site, Å": 0.0, "largest move of a host atom, Å": 0.21, "strain energy of the fixed cell, eV": 0.04, "atoms around the guest (x y z from it, Å)": "Al 1.59 -1.60 -1.60; Al -1.60 1.60 1.60; Al 1.60 1.60 1.60; Al 1.60 1.60 -1.59; Al -1.60 1.60 -1.59; Al -1.60 -1.60 1.59; Al -1.60 -1.60 -1.59; Al 1.60 -1.60 1.60"}}, "on the Al site": {"solution energy, eV": {"against pure Al": {"r²SCAN": 0.52, "PBEsol": 0.54, "RPBE": 0.47, "optB86b-vdW": 0.46}, "Pt-rich": {"r²SCAN": -0.93, "PBEsol": -0.76, "RPBE": -0.85, "optB86b-vdW": -0.87}, "Al-rich": {"r²SCAN": 0.52, "PBEsol": 0.54, "RPBE": 0.47, "optB86b-vdW": 0.46}}, "agreement": "r²SCAN, PBEsol, RPBE and optB86b-vdW put its value against pure Al from 0.46 to 0.54 eV, a spread of 15% of r²SCAN's value.", "in r²SCAN": {"guest's nearest atoms' distances, Å": {"Pt": [2.63, 2.63, 2.63, 2.63], "Al": [2.97, 2.97, 2.97, 2.97, 2.98, 2.98]}, "guest's Bader charge, e": 1.59, "guest's Bader volume, Å³": 5.8, "guest's moment, μB": 0.0, "relaxation volume, Å³": 3.7, "those distances in the perfect crystal, Å": {"Pt": [2.56, 2.56, 2.56, 2.56], "Al": [2.95, 2.95, 2.95, 2.95, 2.95, 2.95]}, "guest's distance from the site, Å": 0.0, "largest move of a host atom, Å": 0.07, "strain energy of the fixed cell, eV": 0.0, "atoms around the guest (x y z from it, Å)": "Pt 1.52 1.52 1.52; Pt -1.52 -1.52 1.52; Pt 1.52 -1.52 -1.52; Pt -1.52 1.52 -1.52; Al 0.00 0.00 -2.97; Al -2.97 0.00 0.00; Al 0.00 -2.97 0.00; Al 2.97 0.00 0.00; Al 0.00 2.98 0.00; Al 0.00 0.00 2.98"}}}, "compared": {"Pt-rich": {"lowest of these sites": {"r²SCAN": "Al site", "PBEsol": "Al site", "RPBE": "Al site", "optB86b-vdW": "Al site"}, "each route's highest saddle over the guest on its lowest site, eV": {"by Al vacancies": {"r²SCAN": 1.94, "PBEsol": 2.05, "RPBE": 1.59, "optB86b-vdW": 1.83}}}, "Al-rich": {"lowest of these sites": {"r²SCAN": "Al site", "PBEsol": "Al site", "RPBE": "Al site", "optB86b-vdW": "Al site"}, "each route's highest saddle over the guest on its lowest site, eV": {"by Al vacancies": {"r²SCAN": 3.39, "PBEsol": 3.35, "RPBE": 2.91, "optB86b-vdW": 3.16}}}}, "run_times": ["r²SCAN relaxation of the perfect supercell, in our DFT code (96 atoms): 54 s on 16 vCPUs (Intel Xeon).", "r²SCAN single points at the full cutoff, on the fine mesh with a search for lower electronic states, and on the coarse mesh, in our DFT code, 3 runs (96 atoms): 27 to 36 s each on one H100.", "single points in PBEsol, RPBE, optB86b-vdW, in our DFT code, 3 runs (96 atoms): 9 to 20 s each on one H100.", "relaxations of a reference crystal or molecule in each functional, in our DFT code, 8 runs (1 to 3 atoms): 6 to 16 s each on 8 vCPUs (AMD EPYC, AMD EPYC 9755).", "a search for single sites' forms with the learned potential PET-OMat-S 1.0, which only proposes structures, 2 runs (96 atoms): 64 to 65 s each on 4 vCPUs (AMD EPYC).", "r²SCAN relaxations of one site, in our DFT code, 2 runs (96 atoms): 40 to 91 s each on 8 vCPUs (AMD EPYC 9755, Intel Xeon Platinum 8375C)."]}